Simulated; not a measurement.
{"material": "Cu₃Au(111) on TaN-ended Ta₂N(11−21) (ε-Fe₂N structure)", "family": "metal films on conducting carbides and nitrides", "design": {"metal": "Cu3Au(111)", "substrate": "Ta2N(11-21):TaN"}, "interface": "Cu₃Au(111) on TaN-ended Ta₂N(11−21) (ε-Fe₂N structure)", "metal_structure": "L1₂", "model": "A clean film on a clean face, at 0 K. It is strained to a common cell with at least six of its atoms to a layer, and never to a smaller one or a multiple of that, even where the two lattices match, so it usually meets the face at many different sites. The work of adhesion is the work to part them, or twice the metal's surface energy if that is less. The contact angle follows from it by the Young–Dupré equation.", "method": "r²SCAN+rVV10 with PAW at 450 eV, in the DFT code. The learned potential PET-MAD searched for the face's reconstruction and the film's placing, and DFT relaxed the lowest that it found, with the ceramic's lower half held and the film's outer layers rigid. There is no dipole correction. Each material's crystal and surface energy, and an insulator's band edges, were calculated once beforehand, and aren't among this design's timed runs.", "check_against_measurements": {"summary": "The work of adhesion was compared with published wetting, mostly read at second hand (Samsonov 1980, Xiao 1996, Nicholas 1998, Frage 2002, and others). Nearly all is of liquid drops, whose works were divided by 0.78, the median ratio of the liquids' measured tensions to the calculated surface energies. Only six pairs on these crystals were scored, too few for a verdict. Changes between Ag, Cu, Co and Ni on TiN were 0.89 J/m² off, against 1.68 for predicting none. The one change of substrate was 2.7 J/m² off, against a single doubtful angle for Co on ZrN, so the least change is supported only for a change of metal. On TiN and TiC, Ag, Cu, Co and Sn came out 0.5 to 1.2 J/m² too high. Pairs that reacted in the laboratory or were disputed were left out, though some are allowed here, such as Co on TiC. The angle was not scored, and the height is unchecked. Those six are all on the rock salt structure. Two that were found later, Cu on Mo₂C and Ag on Ti₂SnC, were missed by 0.1 and 0.2 J/m². The second was calculated to wet fully, so its value is just twice silver's surface energy. The other structures are unchecked, as are films of Sb, Bi and compounds.", "properties": {"work of adhesion": {"bar": "missed, with an error in a change of 1.30 J/m² where at most 0.45 was allowed, on 4 independent changes where 8 were needed", "least_change_taken_as_resolved": "1.5 J/m²"}}}, "known_limit": "The work to part is the strained film's, while the metal's surface energy is the unstrained one. The contact angle, the cap on the work of adhesion and any interface energy therefore mix the two, and may be biased where the strain changes the film's area by over 5%, as it does in this cell. The size of that bias wasn't calculated.", "warnings": ["This face's ending names its highest atoms, or an ionic crystal's highest cation, which needn't make up its whole outer plane.", "The film is perfectly ordered, and none of its elements is let gather at a face. Its contact angle is only formal."], "work_of_adhesion_J_per_m2": 3.15, "work_to_part_J_per_m2": 3.15, "work_to_part_before_sides_relax_J_per_m2": 3.63, "work_to_part_by_PET_MAD_J_per_m2": 2.83, "given_back_as_sides_relax_J_per_m2": {"film": 0.22, "ceramic": 0.26}, "contact_angle_degrees": 21, "metal_surface_energy_J_per_m2": 1.63, "ceramic_surface_energy_mean_of_both_faces_J_per_m2": 2.89, "first_layer_above_highest_ceramic_atom_angstrom": 2.13, "first_layer_to_nearest_ceramic_atom": {"Au–Ta": {"least_angstrom": 2.65, "mean_angstrom": 2.69, "film_atoms": 4, "film_atoms_near_the_least": 4, "near_means_within_angstrom": 0.35}, "Au–N": {"least_angstrom": 2.95, "mean_angstrom": 3.49, "film_atoms": 4, "film_atoms_near_the_least": 1, "near_means_within_angstrom": 0.35}, "Cu–Ta": {"least_angstrom": 2.52, "mean_angstrom": 2.67, "film_atoms": 12, "film_atoms_near_the_least": 11, "near_means_within_angstrom": 0.35}, "Cu–N": {"least_angstrom": 2.19, "mean_angstrom": 3.17, "film_atoms": 12, "film_atoms_near_the_least": 2, "near_means_within_angstrom": 0.35}}, "in_the_top_angstrom_of_a_cell_of_the_bare_face": "2 N and 6 Ta", "area_angstrom2": 102.1, "film_principal_strains": [0.0626, 0.0045], "angle_as_laid_between_film_shortest_in_plane_bond_and_face_shortest_repeat_degrees": 19.3, "k_mesh": [3, 2, 1], "crystals": ["Ta₂N is indexed in P-31m, with a = 5.279 Å, c = 4.921 Å, as DFT relaxed it. It started from the Materials Project's entry mp-1079438, which PET-MAD relaxed first.", "Cu₃Au is indexed in Pm-3m, with a = 3.716 Å, as DFT relaxed it. It started from the Crystallography Open Database's entry 9013496, which PET-MAD relaxed first."], "structure_relaxed_by_PET_MAD": {"cell_angstrom": [[5.792, 7.075, 0.0], [-8.641, 7.075, 0.0], [0.0, 0.0, 27.688]], "elements": ["Ta", "Ta", "Ta", "Ta", "Ta", "Ta", "N", "N", "Ta", "Ta", "Ta", "Ta", "Ta", "Ta", "N", "N", "N", "N", "Ta", "Ta", "Ta", "Ta", "Ta", "Ta", "N", "N", "Ta", "Ta", "Ta", "Ta", "Ta", "Ta", "N", "N", "N", "N", "Ta", "Ta", "Ta", "Ta", "Ta", "Ta", "N", "N", "Ta", "Ta", "Ta", "Ta", "Ta", "Ta", "N", "N", "N", "N", "Ta", "Ta", "Ta", "Ta", "Ta", "Ta", "N", "N", "Ta", "Ta", "Ta", "Ta", "Ta", "Ta", "N", "N", "N", "N", "Cu", "Cu", "Cu", "Cu", "Cu", "Cu", "Cu", "Cu", "Cu", "Cu", "Cu", "Cu", "Au", "Au", "Au", "Au", "Cu", "Cu", "Cu", "Cu", "Cu", "Cu", "Cu", "Cu", "Cu", "Cu", "Cu", "Cu", "Au", "Au", "Au", "Au", "Cu", "Cu", "Cu", "Cu", "Cu", "Cu", "Cu", "Cu", "Cu", "Cu", "Cu", "Cu", "Au", "Au", "Au", "Au", "Cu", "Cu", "Cu", "Cu", "Cu", "Cu", "Cu", "Cu", "Cu", "Cu", "Cu", "Cu", "Au", "Au", "Au", "Au"], "positions_angstrom": [[-3.54, 3.079, 13.502], [-4.96, 10.035, 13.567], [0.326, 7.592, 13.531], [-6.967, 7.593, 13.581], [-1.646, 5.336, 13.665], [-3.138, 12.392, 13.591], [-1.018, 12.619, 13.341], [0.442, 5.528, 13.35], [-0.794, 10.531, 13.184], [0.624, 3.439, 13.118], [-4.652, 5.762, 13.419], [2.59, 5.698, 13.395], [-1.247, 1.053, 13.318], [-2.593, 8.15, 13.296], [-1.457, 3.223, 13.424], [-2.892, 10.281, 13.392], [0.717, 9.295, 12.311], [-6.491, 9.253, 12.315], [-1.105, 12.726, 11.252], [0.328, 5.656, 11.246], [-1.604, 3.298, 11.218], [-3.046, 10.372, 11.213], [2.25, 8.044, 11.307], [-4.959, 8.015, 11.33], [4.365, 8.241, 11.161], [-2.846, 8.231, 11.155], [-2.657, 6.097, 11.006], [4.555, 6.121, 10.955], [-0.737, 8.489, 10.915], [0.682, 1.398, 10.924], [1.169, 10.846, 10.878], [2.635, 3.755, 10.89], [0.777, 7.281, 9.922], [-6.436, 7.281, 9.93], [-1.184, 4.911, 9.908], [-2.61, 11.982, 9.905], [-1.609, 1.317, 8.951], [-3.033, 8.392, 8.951], [-4.964, 6.033, 8.95], [2.253, 6.033, 8.95], [-1.102, 10.75, 8.95], [0.323, 3.676, 8.95], [1.012, 10.988, 8.749], [2.437, 3.913, 8.749], [1.205, 8.873, 8.577], [-6.012, 8.873, 8.577], [-2.651, 4.19, 8.512], [-4.076, 11.264, 8.512], [-7.961, 6.535, 8.568], [-0.744, 6.535, 8.568], [-0.984, 2.823, 5.509], [-2.408, 9.898, 5.509], [2.747, 7.588, 7.636], [-4.47, 7.588, 7.636], [-4.964, 4.109, 6.603], [2.252, 4.109, 6.603], [-1.09, 8.774, 6.528], [0.334, 1.699, 6.528], [-3.001, 6.408, 6.634], [4.216, 6.408, 6.634], [-8.105, 6.657, 6.272], [-0.888, 6.657, 6.272], [-2.051, 11.605, 6.443], [-0.627, 4.531, 6.443], [-5.987, 6.898, 6.319], [1.23, 6.898, 6.319], [-2.623, 2.221, 6.433], [-4.047, 9.295, 6.433], [-4.52, 5.732, 5.5], [2.696, 5.732, 5.5], [1.003, 9.068, 6.25], [-6.213, 9.068, 6.25], [7.311, 13.041, 15.905], [-2.49, 14.95, 15.82], [2.848, 16.707, 15.809], [2.341, 11.408, 15.836], [5.016, 14.997, 15.804], [4.468, 9.749, 15.728], [0.971, 18.484, 15.812], [0.214, 12.98, 15.942], [4.982, 12.454, 16.156], [3.993, 6.785, 15.592], [0.533, 15.523, 15.647], [0.048, 10.412, 15.727], [1.994, 8.528, 15.669], [7.227, 10.32, 15.699], [-2.227, 12.214, 16.092], [2.65, 13.956, 15.672], [3.519, 8.354, 17.84], [-0.069, 17.178, 17.931], [-0.719, 11.864, 18.037], [4.091, 13.76, 18.012], [1.388, 10.024, 17.915], [6.48, 11.759, 17.983], [-3.049, 13.705, 17.986], [2.036, 15.406, 17.879], [0.896, 7.46, 17.885], [6.02, 9.282, 17.911], [-3.396, 10.992, 17.993], [1.732, 12.816, 17.971], [3.854, 11.003, 17.953], [3.129, 5.72, 17.942], [-0.538, 14.566, 17.885], [-1.216, 9.303, 17.911], [0.335, 8.904, 20.043], [5.391, 10.673, 20.043], [-3.986, 12.442, 20.043], [1.071, 14.21, 20.043], [2.495, 7.136, 20.043], [-1.09, 15.979, 20.043], [-1.825, 10.673, 20.043], [3.231, 12.442, 20.043], [2.863, 9.788, 20.043], [7.92, 11.557, 20.043], [-1.457, 13.326, 20.043], [3.599, 15.094, 20.043], [5.759, 13.326, 20.043], [5.023, 8.02, 20.043], [1.439, 16.863, 20.043], [0.703, 11.557, 20.043], [7.322, 13.031, 22.188], [-2.055, 14.8, 22.188], [3.002, 16.568, 22.188], [2.266, 11.262, 22.188], [5.162, 14.8, 22.188], [4.426, 9.494, 22.188], [0.841, 18.337, 22.188], [0.105, 13.031, 22.188], [4.794, 12.147, 22.188], [4.058, 6.841, 22.188], [0.473, 15.684, 22.188], [-0.263, 10.378, 22.188], [1.898, 8.609, 22.188], [6.954, 10.378, 22.188], [-2.423, 12.147, 22.188], [2.634, 13.915, 22.188]]}, "structure_relaxed_by_DFT": {"cell_angstrom": [[5.792, 7.075, 0.0], [-8.641, 7.075, 0.0], [0.0, 0.0, 27.688]], "elements": ["Ta", "Ta", "Ta", "Ta", "Ta", "Ta", "N", "N", "Ta", "Ta", "Ta", "Ta", "Ta", "Ta", "N", "N", "N", "N", "Ta", "Ta", "Ta", "Ta", "Ta", "Ta", "N", "N", "Ta", "Ta", "Ta", "Ta", "Ta", "Ta", "N", "N", "N", "N", "Ta", "Ta", "Ta", "Ta", "Ta", "Ta", "N", "N", "Ta", "Ta", "Ta", "Ta", "Ta", "Ta", "N", "N", "N", "N", "Ta", "Ta", "Ta", "Ta", "Ta", "Ta", "N", "N", "Ta", "Ta", "Ta", "Ta", "Ta", "Ta", "N", "N", "N", "N", "Cu", "Cu", "Cu", "Cu", "Cu", "Cu", "Cu", "Cu", "Cu", "Cu", "Cu", "Cu", "Au", "Au", "Au", "Au", "Cu", "Cu", "Cu", "Cu", "Cu", "Cu", "Cu", "Cu", "Cu", "Cu", "Cu", "Cu", "Au", "Au", "Au", "Au", "Cu", "Cu", "Cu", "Cu", "Cu", "Cu", "Cu", "Cu", "Cu", "Cu", "Cu", "Cu", "Au", "Au", "Au", "Au", "Cu", "Cu", "Cu", "Cu", "Cu", "Cu", "Cu", "Cu", "Cu", "Cu", "Cu", "Cu", "Au", "Au", "Au", "Au"], "positions_angstrom": [[-3.546, 3.046, 13.474], [-4.974, 10.019, 13.539], [0.266, 7.56, 13.504], [-6.981, 7.578, 13.563], [-1.666, 5.309, 13.627], [-3.153, 12.371, 13.55], [-1.024, 12.603, 13.348], [0.436, 5.504, 13.359], [-0.791, 10.531, 13.181], [0.626, 3.44, 13.095], [-4.64, 5.732, 13.392], [2.599, 5.706, 13.372], [-1.242, 1.022, 13.295], [-2.601, 8.134, 13.259], [-1.455, 3.183, 13.456], [-2.89, 10.243, 13.419], [0.715, 9.266, 12.296], [-6.496, 9.231, 12.3], [-1.096, 12.723, 11.24], [0.334, 5.652, 11.234], [-1.612, 3.311, 11.219], [-3.051, 10.38, 11.215], [2.256, 8.023, 11.3], [-4.96, 8.003, 11.317], [4.36, 8.245, 11.16], [-2.856, 8.24, 11.148], [-2.672, 6.085, 10.965], [4.542, 6.102, 10.918], [-0.748, 8.487, 10.907], [0.672, 1.391, 10.918], [1.195, 10.843, 10.878], [2.658, 3.747, 10.885], [0.765, 7.288, 9.924], [-6.45, 7.283, 9.93], [-1.169, 4.931, 9.905], [-2.59, 11.999, 9.899], [-1.609, 1.317, 8.951], [-3.033, 8.392, 8.951], [-4.964, 6.033, 8.95], [2.253, 6.033, 8.95], [-1.102, 10.75, 8.95], [0.323, 3.676, 8.95], [1.012, 10.988, 8.749], [2.437, 3.913, 8.749], [1.205, 8.873, 8.577], [-6.012, 8.873, 8.577], [-2.651, 4.19, 8.512], [-4.076, 11.264, 8.512], [-7.961, 6.535, 8.568], [-0.744, 6.535, 8.568], [-0.984, 2.823, 5.509], [-2.408, 9.898, 5.509], [2.747, 7.588, 7.636], [-4.47, 7.588, 7.636], [-4.964, 4.109, 6.603], [2.252, 4.109, 6.603], [-1.09, 8.774, 6.528], [0.334, 1.699, 6.528], [-3.001, 6.408, 6.634], [4.216, 6.408, 6.634], [-8.105, 6.657, 6.272], [-0.888, 6.657, 6.272], [-2.051, 11.605, 6.443], [-0.627, 4.531, 6.443], [-5.987, 6.898, 6.319], [1.23, 6.898, 6.319], [-2.623, 2.221, 6.433], [-4.047, 9.295, 6.433], [-4.52, 5.732, 5.5], [2.696, 5.732, 5.5], [1.003, 9.068, 6.25], [-6.213, 9.068, 6.25], [7.325, 13.067, 15.855], [-2.474, 14.978, 15.792], [2.865, 16.743, 15.712], [2.315, 11.441, 15.78], [5.054, 14.993, 15.792], [4.453, 9.816, 15.593], [0.949, 18.505, 15.748], [0.237, 13.031, 15.883], [4.994, 12.442, 16.076], [4.021, 6.794, 15.526], [0.502, 15.56, 15.619], [0.04, 10.423, 15.693], [1.985, 8.526, 15.626], [7.192, 10.349, 15.692], [-2.205, 12.224, 16.025], [2.669, 13.994, 15.628], [3.545, 8.361, 17.753], [-0.041, 17.181, 17.864], [-0.673, 11.87, 17.937], [4.106, 13.766, 17.933], [1.402, 10.02, 17.848], [6.483, 11.775, 17.91], [-3.063, 13.704, 17.902], [2.036, 15.421, 17.804], [0.9, 7.463, 17.838], [6.016, 9.301, 17.861], [-3.4, 11.001, 17.896], [1.743, 12.83, 17.902], [3.858, 11.015, 17.867], [3.132, 5.73, 17.873], [-0.551, 14.568, 17.824], [-1.223, 9.323, 17.847], [0.341, 8.907, 19.954], [5.397, 10.676, 19.954], [-3.98, 12.444, 19.954], [1.076, 14.213, 19.954], [2.501, 7.138, 19.954], [-1.084, 15.982, 19.954], [-1.82, 10.676, 19.954], [3.237, 12.444, 19.954], [2.869, 9.791, 19.954], [7.925, 11.56, 19.954], [-1.452, 13.329, 19.954], [3.605, 15.097, 19.954], [5.765, 13.329, 19.954], [5.029, 8.023, 19.954], [1.444, 16.866, 19.954], [0.709, 11.56, 19.954], [7.328, 13.034, 22.099], [-2.049, 14.803, 22.099], [3.007, 16.571, 22.099], [2.271, 11.265, 22.099], [5.168, 14.803, 22.099], [4.432, 9.497, 22.099], [0.847, 18.34, 22.099], [0.111, 13.034, 22.099], [4.8, 12.15, 22.099], [4.064, 6.844, 22.099], [0.479, 15.687, 22.099], [-0.257, 10.381, 22.099], [1.904, 8.612, 22.099], [6.96, 10.381, 22.099], [-2.417, 12.15, 22.099], [2.639, 13.918, 22.099]]}, "run_times": ["search of a film's placings with PET-MAD (136 atoms): 176 s on 16 vCPUs (AMD EPYC).", "r²SCAN+rVV10 relaxation of a slab, 5 runs (64 to 136 atoms): 81 to 358 s each on 16 vCPUs (AMD EPYC, Intel Xeon)."]}